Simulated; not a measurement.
{"fragment": "HCOO", "formula": "CHO2", "covered_by": "(Cp)*, 2 in the cell, or 1.3 a nm²", "abbreviations": {"Cp": "cyclopentadienyl, C5H5"}, "face": "Ru(0001)", "about": "Part of a network of reactions for the thermal atomic layer deposition of Ru on itself. The slab was cut from the crystal at rev-vdW-DF2's lattice (a = 2.711, c = 4.276 Å), and is 6.4 Å thick, with its lowest 50% of atoms held. In rev-vdW-DF2's tests of this slab with Cl, CO and an adatom, a finer k-mesh than the energies' moved an energy of adsorption by up to 0.01 eV (0.5%), a wider cell (where the site was the same) by 0.01 eV (0.6%), and more held layers by 0.07 eV (3.3%), where the percentages are of those energies' mean size.", "method": "Plane-wave PAW DFT in our DFT code. rev-vdW-DF2 made the structures and vibrations, from starts that learned potentials proposed, and r²SCAN+rVV10, optB88-vdW and RPBE are single points on those structures. optB88-vdW is close kin to rev-vdW-DF2, so their agreement shows little. RPBE has no dispersion, so it binds large fragments too weakly, to the slab and to each other. A star marks what is adsorbed. Energies are electronic, with no zero-point energy unless they say so. PET-MAD ran with D3 dispersion. The slab is Ru100, with its lowest 50 atoms held, in a cell of 1.59 nm² by 22.5 Å, with a dipole correction. Its k-mesh is 2×2 shifted for structures and 3×3 shifted for energies, which are extrapolated from a Gaussian smearing of 0.2 eV. Each energy had a search for lower electronic states. rev-vdW-DF2's also tested for a magnet, and the other methods have spin only where it found one. In a bond or a structure the slab's atoms are marked (s) and the layer's (l), and z is from the slab's highest atom under the layer alone. Atoms count as bonded within 1.22 times the sum of their covalent radii plus 0.1 Å, and hollows of different stacking aren't told apart. Wavenumbers are with the slab held still, so by the reduced mass the stretch of a bond to one of its atoms is too low, by up to about half where that atom is much the lighter. The layer is held still too, so the stretch of a heavy atom's bond to one of its light atoms can be several times too low. The layer's copies are spectators, and whatever the equation names is added to them. Every structure has that same count, which stay whole on the slab but are arranged anew, and its energy is taken against the layer alone, as its own search arranged it, which needn't be the lowest way. What is added can squeeze the spectators into the rest of a small cell, which can cost more than on a wide face at this coverage. Only a metal atom that is added, bare or in a complex, may bond to spectators, and not if one of its ligands is their like. Any other bond to one counts as another species, and so as another step. Whether such a layer would form, or last at a process's temperature, isn't tested here.", "the_layer_alone_in_rev-vdW-DF2": {"copies_by_their_bonds": {"C to 1 Ru (×5)": 2}}, "known_errors": ["Against 9 binding energies of H, O and small molecules on Ru, Rh and Ir, derived from measurements, the mean absolute error was 0.33 eV (29% of the mean size) in rev-vdW-DF2, 0.49 (43%) in r²SCAN+rVV10, 0.33 (29%) in optB88-vdW and 0.29 (25%) in RPBE. In rev-vdW-DF2, all of them were too strong. RPBE's error is mostly that of NH₃ and two alkanes, which it binds too weakly or not at all. In rev-vdW-DF2, 7 differences between them of over 0.2 eV (0.61 on average) were 25% off, and 100% had the right sign. So rev-vdW-DF2 missed our pass mark (0.2 eV and 25%, with differences under 50% off and 85% right in sign). Trends between faces are barely tested. No measured case had a halogen, a precursor or a large ligand, or was on Mo or a compound.", "That check is of clean faces. Among spectators only two values were checked, water's binding among O on Ru and CO's barrier to burning among O on Rh (with 0.44 of a layer, against the measured 0.5), and the mean absolute error was 0.18 eV (20% of the mean size) in rev-vdW-DF2, 0.33 (37%) in r²SCAN+rVV10, 0.18 (21%) in optB88-vdW and 0.27 (30%) in RPBE. These are too few for a pass.", "A lower arrangement may exist. A fragment that is no step's reactant has seldom had such a start.", "Of 161 random states and tops on covered faces, a search twice as long from another seed found one lower by over 0.1 eV for 29 (18%), by 1.12 eV at most, and only a higher one for 25. It found one for 1 of the 2 that had none.", "In 14 random cases with no spin in the narrower cells, VASP's r²SCAN+rVV10 gave the saddles' heights over their two ends within 0.008 eV of this program's on average (1.0% of their mean size), and 0.04 eV at worst."], "search": "The learned potential PET-MAD relaxed 73 starts, and then 32 changes to the lowest. Some were set aside, as it bonded to a spectator (3 starts). Another learned potential relaxed the lowest again. DFT relaxed 3 of the proposed structures.", "reaction": "2 H2O(g) + CH4(g) → HCOO* + 3.5 H2(g)", "its_energy_eV": {"covered": {"rev-vdW-DF2": 0.51, "r²SCAN+rVV10": 0.56, "optB88-vdW": 0.36, "RPBE": 1.52, "range": "1.16 eV, 157% of their mean size (0.20 eV without RPBE)", "signs": "agree"}, "clean": {"rev-vdW-DF2": 0.67, "r²SCAN+rVV10": 0.73, "optB88-vdW": 0.54, "RPBE": 1.57}}, "rise_from_the_clean_face_eV": {"rev-vdW-DF2": -0.16, "r²SCAN+rVV10": -0.17, "optB88-vdW": -0.18, "RPBE": -0.05, "range": "0.13 eV, 93% of their mean size (0.02 eV without RPBE)", "signs": "agree"}, "in_rev-vdW-DF2": {"bonded": "O to 1 Ru (×2)", "bonded_on_the_clean_face": "O to 1 Ru (×2)", "bonds_to_the_slab_Å": {"O1–Ru(s)": [2.13], "O4–Ru(s)": [2.12]}, "own_bonds_Å": {"O1–C2": 1.27, "C2–H3": 1.11, "C2–O4": 1.27}, "bader_charge_e": -0.63, "bader_charges_e": {"O1": -1.13, "C2": 1.57, "H3": 0.06, "O4": -1.13}, "work_function_eV": {"the_layer_alone": 4.33, "with_it": 4.2}, "wavenumbers_cm-1": "92 128 149 301 316 337 745 951 1299 1327 1501 2938", "to_the_nearest_spectators_Å": ["O1–H(l) 2.24", "O4–H(l) 2.69"], "structure_Å": "O1 0.00 0.00 2.06; C2 0.54 -1.00 2.63; H3 0.56 -0.99 3.73; O4 1.07 -2.00 2.06; Ru(s) -0.15 0.18 -0.06; Ru(s) 1.21 -2.14 -0.05; H(l) -1.05 1.93 2.51; H(l) 1.66 -4.61 2.30"}, "notes": ["Some of the clean face's values are from a cell of another width."], "run_times": ["a search for a fragment's layers with the learned potential PET-MAD (180 atoms): 3,117 s on 16 vCPUs (AMD EPYC).", "anneals by molecular dynamics, and relaxations with a learned potential, and not DFT (120 atoms): 111 s on one shared H100.", "relaxations with a learned potential, and not DFT, 2 runs (120 to 124 atoms): 2 s each on one shared H100.", "rev-vdW-DF2 relaxation of a slab in our DFT code, 7 runs (120 to 124 atoms): 376 to 1,460 s each on 16 vCPUs (AMD EPYC, Intel Xeon).", "rev-vdW-DF2 single point on a slab in our DFT code, with a search for lower electronic states, 4 runs (120 to 124 atoms): 217 to 799 s each on 16 vCPUs (AMD EPYC).", "a search for a fragment's poses with the learned potential PET-MAD (104 atoms): 648 s on 16 vCPUs (AMD EPYC).", "a search for a fragment's poses among spectators with the learned potential PET-MAD (124 atoms): 650 s on 16 vCPUs (Intel Xeon).", "r²SCAN+rVV10 single point on a slab in our DFT code, with a search for lower electronic states, 2 runs (120 to 124 atoms): 480 to 756 s each on 16 vCPUs (AMD EPYC, Intel Xeon).", "optB88-vdW single point on a slab in our DFT code, with a search for lower electronic states, 2 runs (120 to 124 atoms): 104 to 198 s each on 16 vCPUs (Intel Xeon).", "RPBE single point on a slab in our DFT code, with a search for lower electronic states, 2 runs (120 to 124 atoms): 87 to 296 s each on 16 vCPUs (AMD EPYC, Intel Xeon).", "rev-vdW-DF2 force constants of an adsorbate by finite differences in our DFT code (124 atoms): 714 s on 16 vCPUs (AMD EPYC)."]}